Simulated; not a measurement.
{"formula": "Sb2S3", "space_group": "P2_1/m", "property": "point defect", "of": {"defect": "S vacancy", "site": ["S", "2e", 0.8145, 0.25, 0.975]}, "method": {"name": "HSE06 supercell at one k-point, with the atoms held where r²SCAN+rVV10 left them after a search in PBEsol, and corrected for its size", "program": "VASP 6.6.1, with our DFT code for the band gap and the permittivities, and pydefect 0.10.1 for the correction", "known_error": "Seven anion vacancies' levels were 0.5 eV from measured ones on average."}, "notes": ["Only the nearest neighbours are listed, so longer bonds may be left out.", "The remaining notes are on the crystal's structure and ground state.", "Without spin–orbit coupling, a narrow gap in r²SCAN+rVV10 of a compound of Sb, Te, Hg or Tl can be too wide as well as too narrow."], "caution": "Some of these results are doubtful; see the notes after them.", "structure": {"cell": {"a": 7.884, "b": 3.828, "c": 8.368, "beta": 93.94}, "sites": [["Sb", "2e", 0.0416, 0.25, 0.199], ["Sb", "2e", 0.597, 0.25, 0.3232], ["S", "2e", 0.1519, 0.25, 0.6528], ["S", "2e", 0.6405, 0.25, 0.6173], ["S", "2e", 0.8145, 0.25, 0.975]], "relaxed_in": "r²SCAN+rVV10", "starting_structure": "a calculated one from the Alexandria database"}, "values": {"host_band_gap_eV": 1.46, "further_charges_may_be_stable": true}, "ground_state": {"method": "r²SCAN+rVV10", "program": "our DFT code", "energy_above_hull_meV_per_atom": 56, "magnetic_order": "none"}, "notes_on_the_results": {"notes": ["By its imaginary polar vibration the perfect crystal would distort at 0 K, and these numbers are for the undistorted form.", "Charges from +2 to 0 were calculated, in a supercell of 50 atoms whose images lie 11.0 Å apart. There, at one mean-value k-point, away from Γ, VASP relaxed ten defect structures with PBEsol, and then, with r²SCAN+rVV10, the best at each charge that the defect held. A relaxation stops, often at its first step in the second functional, once it is predicted to gain under 4 meV more in the first or 8 meV in the second, and that gain is counted. One that runs out of steps may have up to 50 meV left. The size correction (after Kumagai and Oba) uses a static permittivity taken as 11 to over 200 by axis. In our DFT code's perturbation theory with r²SCAN a polar vibration is imaginary, at 103i cm⁻¹, so the crystal has no static permittivity of its own, and that vibration is taken as real and very soft. Of three sites it is on the one that is lowest at a charge of +2, by 0.17 and 0.31 eV in PBEsol. Its other charges were started only there, and on another site its levels may differ.", "VASP then ran HSE06 on two of the defect's structures and on the perfect cell, with the atoms held. Those are the states that were stable in r²SCAN or might become so, and the hybrid hasn't tested any other charge. The valence-band top is the perfect cell's highest level, moved by r²SCAN's step from its k-point to the true top, and the gap of 1.5 eV is HSE06's by our DFT code. These values leave out spin–orbit coupling, which narrows the ground state's gap by 0.03 eV.", "As the Fermi level rises through the gap, the defect's charge goes from +2 to 0. (+2/0) lies 1.08 eV above the valence-band top and 0.37 eV below the conduction-band bottom. It takes more than one electron at once (negative U), and there the charge +1 lies 0.37 eV higher by a hydrogen-like estimate. No negative state was found to be stable in the gap.", "Counting from the valence-band top, the study from r²SCAN+rVV10's energies, in the same gap, has (+2/0) at 0.96 eV.", "At a charge of +2, one Sb atom nearby moves 1.3 Å away from the site, and then has 5 S at 2.53 to 3.05 Å. At a charge of 0, its 3 nearest Sb (at first 2.50 to 2.70 Å away) move by up to 0.2 Å outwards and 0.4 Å inwards.", "No run was made at a negative charge, since the search stops where PBEsol shows no level of the defect's own for more electrons, so such a state isn't ruled out.", "The remaining notes are on the crystal's structure and ground state.", "The crystal lies 56 meV per atom above another structure of this formula, one from the Materials Project in space group Pnma, whose strongest bonds, judged by their lengths, form chains."]}, "run_times": {"this_property": ["Our DFT code, r²SCAN single point, 2 runs (10 atoms): 5 s (36 k-points) and 9 s (150 k-points) on 4 vCPUs (AMD EPYC).", "Our DFT code, r²SCAN single point with band energies (10 atoms, 36 k-points, bands at 102 k-points): 8 s on 16 vCPUs (AMD EPYC).", "Our DFT code, r²SCAN single point with band energies, 5 runs (10 atoms): from 6 s (36 k-points, bands at 35 k-points) to 20 s (36 k-points, bands at 69 k-points) on 4 vCPUs (AMD EPYC), summing to 55 s.", "Our DFT code, HSE06 single point with band energies (10 atoms, 72 k-points, bands at 7 k-points): 2.5 min on 16 vCPUs (AMD EPYC).", "Our DFT code, r²SCAN DFPT Γ-point phonons, permittivity and Born charges with their ground state (10 atoms, 90 k-points, 432-point k-mesh for the density and further k-points of its own for the field's response): 68 s on 16 vCPUs (AMD EPYC).", "pydefect, finite-size charge corrections, 8 runs: 2 to 4 s each on 4 vCPUs, summing to 21 s.", "Its runs, timed or not, include those on the perfect crystal, and the semilocal search for the defect's structures."]}}